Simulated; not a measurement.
{"formula": "Mg2CoI6", "space_group": "P-31m", "property": "magnetic ground state among collinear orders", "method": {"name": "r²SCAN+U+rVV10 (U = 2.3 eV on Co)", "program": "dft", "known_error": "On oxides and halides with a U in our tests, it told rightly whether a magnet has a net moment or is an antiferromagnet in 158 of 184, missed measured ordered moments by 0.3 μB on average, and gave an order to 10 of 11 that really have none. Its competing phases and elements may have used any of our builds. Put on one zero, their energies agreed within 0.13 meV per atom in nine of ten, but about one magnetic run in fifty ended in another state."}, "notes": ["The moments are spins alone, and a site's is that within a sphere whose radius is about 0.4 of its atom's shortest bond.", "The values with spin–orbit coupling rest on a further run, with no atom moved and the spins started along c. All the others leave it out.", "In our tests on five chlorides and bromides, the gap in r²SCAN with a U was up to 1.5 eV too narrow.", "With spin–orbit coupling a gap in r²SCAN+U+rVV10 is usually too narrow, so it needn't be nearer the real one than the gap without."], "caution": "Some of these results are doubtful; see the notes after them.", "values": {"magnetic_order": "antiferromagnetic", "kind_of_order_is_decided_in_this_method": true, "net_moment_μB_per_formula_unit": 0.0, "site_moments_μB": {"Co": [2.64, -2.64], "I": [0.03, -0.03]}, "with_spin_orbit": {"sizes_of_spin_moments_μB": {"Co": 2.64}}, "without_it_on_the_same_k_points": {"sizes_of_spin_moments_μB": {"Co": 2.64}}, "list_of_orders": [{"order": "the ground state's order (spins opposed in all of the Co–Co pairs at 6.82 Å and none at 7.13 Å)", "energy_meV_per_magnetic_atom": -2.3}, {"order": "spins opposed in none of the Co–Co pairs at 6.82 Å and 2/3 at 7.13 Å", "energy_meV_per_magnetic_atom": -1.6}, {"order": "spins opposed in all of the Co–Co pairs at 6.82 Å and 2/3 at 7.13 Å", "energy_meV_per_magnetic_atom": -0.8}, {"order": "parallel spins", "energy_meV_per_magnetic_atom": 0}]}, "structure": {"cell": {"a": 7.131, "c": 6.816}, "sites": [["Mg", "2c", "1/3", "2/3", 0], ["Co", "1a", 0, 0, 0], ["I", "6k", 0.3254, 0, 0.2397]], "relaxed_in": "r²SCAN+U+rVV10 (U = 2.3 eV on Co)", "starting_structure": "a calculated one from the Alexandria database"}, "ground_state": {"method": "r²SCAN+U+rVV10", "program": "dft", "energy_above_hull_meV_per_atom": 5}, "notes_on_the_results": {"notes": ["By their coarse meshes of k-points, the list's energies can be several meV off.", "Spins are opposed in all of the Co–Co pairs at 6.82 Å and in none at 7.13 Å. The spins form alternating (001) layers, 6.8 Å apart. With its spins parallel, the net moment is 3.00 μB per formula unit, which counts the spin outside the spheres too.", "This is the lowest state found from nine collinear starts. The list's distances and energies, per Co, are from rougher runs with fewer k-points, on the structure relaxed from parallel spins. With the full k-points, and relaxed only where that promised a gain, this state lies 2.2 meV per Co below parallel spins. Relaxing this order promised next to no gain, so its structure is the one to which the parallel start relaxed. The list leaves out the state without moments, which lies at +2201.", "The electrons with a U may settle in several states, and this is the lowest that a search found in this cell.", "The ground state's band edges weren't searched for again with spin–orbit coupling, so its gap with that may be too wide."]}}